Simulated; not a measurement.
{"title": "Selective deposition: MoCl₅ [molybdenum pentachloride] on a layer of the inhibitor SiMe₃(NMe₂) [(dimethylamino)trimethylsilane] on bare WC(0001), ending in W", "layer": {"each_molecule_binds_by": "SiMe₃(NMe₂) → SiC₄H₁₂N* + CH₃*", "molecules_in_the_full_cell": 1, "molecules_per_nm2": 1.1, "note": "The layer is taken as given here, whether or not it would form and last at a process's temperature."}, "notation": "A star marks what is bound to the surface, and an inhibitor's group is written as its formula in square brackets.", "series": [{"series": "Selective deposition: MoCl₅ [molybdenum pentachloride] on a layer of SiMe₃(NMe₂) [(dimethylamino)trimethylsilane] on each surface", "what_changes": "the surface"}, {"series": "Selective deposition: each precursor on a layer of SiMe₃(NMe₂) [(dimethylamino)trimethylsilane] on bare WC(0001), ending in W", "what_changes": "the precursor"}, {"series": "Selective deposition: MoCl₅ [molybdenum pentachloride] on a layer of each inhibitor on bare WC(0001), ending in W", "what_changes": "the inhibitor"}], "method": {"slab": "The slab was cut from the bulk crystal, with 7 atomic layers, and W outermost on both sides. The lowest 3 are held at the bulk's places. Learned potentials proposed the layer's packing. For this record DFT relaxed all but the 36 held atoms of the slab's 106 (W₄₈SiC₄₁H₁₅N), in a periodic cell of 10.07 by 10.07 Å at 120° (0.88 nm²) that is 27.5 Å high.", "dft": "Plane-wave PAW DFT, with a cutoff of 510 eV (around which the plane waves fade out), a 2×2 mesh of k-points shifted from Γ by 0.5 and 0.5 of a step, Gaussian smearing of 0.2 eV and a dipole correction. Each gas is one molecule in a box, at the same cutoff. Structures were converged on r²SCAN+rVV10's own forces, to 0.05 eV/Å, or at worst 0.1, unless a doubt says otherwise, by our optimiser, in which a learned potential only chooses the next point. Each energy is then a single point with a search for lower electronic states, magnetic ones included. The values in optB88-vdW and rev-vdW-DF2 are such single points on r²SCAN+rVV10's structures, and not those methods' own minima or saddles.", "search": "The structures were proposed by the potential PET-MAD (PET-MAD-S 1.6, learned from r²SCAN without spin), with D3(BJ) added. For binding, the whole precursor was dropped on the layer from up to 32 starts, and the lowest were briefly annealed with the layer. A reaction's own start counts as bound too, unless the potential's way in to it has a hump that would hinder it. A lower start behind such a hump is noted, or listed as a reaction if it binds by over 1.8 eV. Each search's energies count from the lowest, in DFT, of a few forms of the layer alone, among them any lower one that it had itself made. These reactions were searched, unless a note says otherwise: the sort that is fastest on the clean face and up to two others, at the roomiest places that the layer leaves, and the likeliest of a few sorts of attack on the inhibitor. For each, the precursor was lowered into the layer from up to 32 starts, held with its bonds half made, and annealed. The lowest structures were climbed to saddles, or scanned along those bonds. Where the top was low, the precursor was also drawn back out by stages, to look for a higher point on its way in. DFT then converged the best path's top and its products, but didn't follow the path between them. A saddle has a negative curvature in DFT along the reacting bonds, and may have soft unstable motions besides. Where none was reached, the top is a structure that springs held, without the springs' energy, which can lie above or below the true saddle. Where the way in has a top too, the values are for the one whose free energy at 500 K is estimated to be higher, and each rate takes whichever is higher by its own method and temperature. A second learned potential also annealed some of the best structures, and its structure is used where DFT found that clearly lower. A lower pose or path, or another reaction altogether, may exist.", "states": "All of these are r²SCAN+rVV10's, unless a key names another method. An atom's number is its place in the cell, and a bonded neighbour is any atom within about 1.3 times the sum of the covalent radii, which at a saddle can be a mere contact. Energies count from the surface before the step, with any arriving gas far away. Atoms' moments are Hirshfeld's. The dipole is the whole cell's, and is positive where its positive end is on top. The room above a site is the mean distance to the inhibitors' nearest heavy atom from points 1.5, 3 and 4.5 Å above it, each counted up to 6 Å. Positions are those of the precursor and the atoms that hold it, with the vacuum along +z.", "rates": "Rates are by transition-state theory, from each named method's energies on r²SCAN+rVV10's structures, with a value for each temperature. The spread is the range of the methods' logarithms. rev-vdW-DF2 and optB88-vdW are close kin, so their agreement shows little. Gases are ideal, with their translation, rigid rotation, symmetry number and spin. Vibrations from the clean face are r²SCAN+rVV10's harmonic ones for the same sort of state without the inhibitor, so they leave out any entropy that crowding takes. Estimated vibrations come from a rule of ours, which turns a gas's rigid motions into soft vibrations and is fitted to calculated ones, so their prefactors are only typical ones. On 919 calculated states, most of them outside that fit, it misses the free energy's thermal part by 12% on average (about 13-fold in a rate at 280 °C), and by far more with bulky ligands, so it's shifted to match a like calculated state where there is one. Every site is taken to cover 0.2 nm², to match the calculated one, to ignore its neighbours and to trap each molecule that strikes it while it's empty. Desorption follows from that by detailed balance. “At once” marks a constant over kT/h, about 10¹³ s⁻¹, where this theory fails and no spread is given. A reaction's rate is how fast an unreacted site is converted for good, if that were its only reaction. A product can fall back until its by-product leaves, or until a further step uses it up, which is assumed to take a second. Only the time that a site spends unreacted is counted, so a rate can exceed that step's. A reaction with no barrier, whose product lies below the bound molecule, is taken straight from the gas, with no wait as that molecule, so its rate is an upper limit. The rate includes the wait for a molecule, so it can't exceed the collisions, and methods that all reach that limit may still differ on the barrier. Tunnelling, other conformers and a weakly bound molecule's free gliding are left out, so the spread isn't the whole error. These are single steps on an ideal face, and not rates of growth."}, "known_errors": ["This method's transition states missed our check against measurements: r²SCAN+rVV10 put 18 of 19, mostly of small molecules on silicon and metals, lower against the gas than experiments do, and was off by 0.38 eV on average (76% of their mean size, or 3.7 decades in a rate at 250 °C), and rev-vdW-DF2 by 0.30 eV (59%). A second check judged r²SCAN+rVV10's mean errors by pass marks that we fixed beforehand. Its measurements are mostly of small molecules, and its desorptions mostly of weakly bound ones, near 200 K. The 55 free-energy barriers to desorption from metals were 22% off, mostly too high, which passes, but is no better than guessing one value for all (rev-vdW-DF2 was 30% off, mostly too low, and misses). Without Au and Ag r²SCAN+rVV10's error is 32%, which would miss. The 31 on bare oxides and graphite were 18% off, which passes (rev-vdW-DF2 was 29% off, and misses). The 20 prefactors of desorption were 1.5 decades off, mostly too high, which only just passes, but is no better than guessing one value for all. The 16 free-energy barriers to a first reaction on metals were 26% off, mostly too low, which misses (rev-vdW-DF2 was 26% off, mostly too low, and misses). The 14 free-energy barriers to a layer's decomposition on metals were 51% off, mostly too high, which misses, and is no better than guessing one value for all (rev-vdW-DF2 was 50% off, and misses). The worst was four times too high, in a perfect layer that left its fragments no free site, and 3 more layers gave no value. The 10 chances that a precursor reacts at a collision were 4.2 decades off, too high in 8, which misses, and is no better than guessing one value for all (rev-vdW-DF2 was 4.0 decades off, too high in 8, and misses). About half of those references are our estimates from the dose that saturates a face, whereas the calculation is for its best site. The 12 chances that H₂ or CH₄ reacts at a collision with a metal were 1.6 decades off, too high in 12, which passes (rev-vdW-DF2 was 1.0 decades off, too high in 10, and passes). The 43 full layers' densities were 27% off, which misses. On metals the outcome was right for 42 of 43 molecules that react on heating, and 18 of 27 that leave whole, which misses. Another 5 of its slowest cases hadn't ended. No rate was checked for a precursor of Mo, Ru or Hf, on a native oxide, or for any precursor on a layer.", "The layer is one packing in a small periodic cell, on an ideal slab, and a missing molecule repeats in every cell. A real layer has a range of gaps, and boundaries and dirt, and can spread aside to make room. A co-reactant can also change it, as by hydrolysing a silane's remaining ligands. So these numbers don't say whether a real film grows. No barrier in a layer has been checked against a measurement.", "Forty cases on layers were searched again, from another seed and with twice the effort. In r²SCAN+rVV10, 76 bound states moved by 0.06 eV on average (5% of the binding), and three were lower by 0.2 to 0.9 eV. 126 reactions' tops moved by 0.15 eV (13% of their mean distance from the gas's level): 12 were lower by 0.2 to 1.3 eV, and 14 higher by 0.2 to 1.0. So the fastest rate at 250 °C moved over a hundredfold on 17 of 75 faces. Both searches share their potentials and their rules for sites, and can miss the same path.", "Outside the rates, energies are electronic ones, extrapolated to no smearing, with no zero-point, thermal or entropy terms and no spin–orbit coupling. They hold for this slab and coverage, and the slab's size wasn't varied for this case.", "These are calculated steps on ideal slabs, and no forecast of whether or where a film grows, even where the methods agree. A rule that we built on such steps called 22 of 50 published cases of selective deposition rightly (44%), where always saying “no selectivity” gets 25."], "on_the_full_layer": {"the_layer_alone": {"room_above_the_roomiest_site_Å": 3.2, "work_function_eV": 3.35, "dipole_e_Å": 0.85}, "binding": {"value": {"quantity": "adsorption energy of the whole precursor, which is negative where it binds", "eV": {"r²SCAN+rVV10": -4.17, "optB88-vdW": -3.58, "rev-vdW-DF2": -3.6}, "agreement": "The slab's 3 methods with dispersion agree on the sign, and span 0.59 eV, or 14% of r²SCAN+rVV10's value."}, "held_by": "bonding of its Cl to the face's W and bonding of its Mo to the face's W", "shortest_distances_Å": {"its Cl to the face's W": 2.46}, "height_of_its_Mo_above_the_undisturbed_layer's_highest_heavy_atom_Å": -0.6, "bader_charge_of_the_bound_molecule_e": -1.73}, "reactions": [{"sort": "scission of its Mo–Cl bond", "equation": "MoCl₅ → MoCl₄* + Cl*, where the product has changes beyond this equation (1 more Cl parted from the Mo)", "outcome": "No barrier to the change of bonds was calculated, since in the learned potential this path's top lay over 0.4 eV under the gas, and the precursor didn't stay whole at its start.", "doubts": ["Some of these results are doubtful; see the notes after them."], "values": [{"quantity": "reaction energy with all the products on the surface, from the layer and the gas apart", "eV": {"r²SCAN+rVV10": -4.84, "optB88-vdW": -4.54, "rev-vdW-DF2": -4.6}, "agreement": "The slab's 3 methods with dispersion agree on the sign, and span 0.30 eV, or 6% of r²SCAN+rVV10's value."}], "states": [{"state": "the products on the surface", "energy_eV": -4.84, "lengths_Å": {"Mo107–Cl108": 3.16, "Mo107–W76": 2.63, "Cl108–W73": 2.46}, "height_of_its_Mo_above_the_undisturbed_layer's_highest_heavy_atom_Å": -1.2, "bonded_neighbours_Å": {"W73": "C71 2.14, C70 2.15, C61 2.22, Cl108 2.46, Si85 2.65", "W76": "C72 2.14, C61 2.17, C64 2.20, Cl108 2.48, Mo107 2.63", "Mo107": "Cl109 2.40, Cl110 2.40, Cl112 2.43, W78 2.62, W76 2.63", "Cl108": "W77 2.41, W73 2.46, W76 2.48"}, "bader_charges_e": {"W73": 0.91, "W76": 0.89, "Mo107": 0.94, "Cl108": -0.63}, "moments_muB": {"cell": 1.82, "W73": 0.02, "W76": -0.09, "Mo107": 1.46, "Cl108": 0.03}, "work_function_eV": 4.7, "dipole_e_Å": 0.2}], "positions_Å": {"the products on the surface": "C61 -0.83 4.39 13.08; C64 1.67 2.90 13.13; C70 -3.38 2.91 13.12; C71 -3.38 5.83 13.12; C72 -0.84 1.42 13.10; W73 -2.56 4.38 14.47; W74 -2.49 7.29 14.43; W75 -0.03 0.01 14.53; W76 -0.08 2.89 14.46; W77 0.01 5.85 14.41; W78 2.53 1.41 14.45; W79 2.50 4.36 14.53; W81 5.04 -0.03 14.45; Si85 -3.94 4.07 16.70; Mo107 1.21 2.10 16.61; Cl108 -0.82 4.48 16.21; Cl109 2.15 4.28 16.95; Cl110 -0.18 0.17 16.99; Cl111 3.37 -0.07 16.40; Cl112 1.49 2.00 19.01"}, "notes_on_the_results": {"doubts": ["Bonds that the equation doesn't show have changed in the products on the surface (Mo107–Cl111 parted), and its energy includes that."]}}, {"sort": "the reaction of a pose as DFT relaxed it", "equation": "MoCl₅ → its products* (Mo–Cl parted)", "outcome": "A pose that the learned potential had reached from the gas, with springs keeping the precursor whole, reacted as DFT relaxed it. No barrier before that pose was searched for.", "values": [{"quantity": "reaction energy with all the products on the surface, from the layer and the gas apart", "eV": {"r²SCAN+rVV10": -4.98, "optB88-vdW": -4.71, "rev-vdW-DF2": -4.75}, "agreement": "The slab's 3 methods with dispersion agree on the sign, and span 0.27 eV, or 5% of r²SCAN+rVV10's value."}], "states": [{"state": "the products on the surface", "energy_eV": -4.98, "height_of_its_Mo_above_the_undisturbed_layer's_highest_heavy_atom_Å": -1.1, "bonded_neighbours_Å": {"Mo107": "Cl110 2.30, Cl111 2.41, Cl112 2.44, Cl108 2.48, Cl109 2.76"}, "bader_charges_e": {"Mo107": 1.18}, "moments_muB": {"cell": 1.06, "Mo107": 0.93}, "work_function_eV": 4.75, "dipole_e_Å": 0.17}]}], "not_searched": ["No further reaction was searched, since in the learned potential the precursor reacts freely with the face itself."], "note_on_the_rates": "The bound precursor hardly leaves at these temperatures, so its metal is taken up however slowly it then reacts.", "rates": {"celsius": [250, 400, 550], "gas_pressure_Pa": 10, "log10_collisions_with_a_site_per_second": [4.1, 4.1, 4.0], "the_whole_molecule": {"vibrations": "estimated", "entropy_of_adsorption_J_per_mol_K_at_400_C_and_1_bar": -214, "desorption": {"log10_prefactor_per_second_at_400_C": 19.0, "arrhenius_activation_energy_eV_at_400_C": {"r²SCAN+rVV10": 4.02, "rev-vdW-DF2": 3.46, "optB88-vdW": 3.44}, "log10_rate_constant_per_second": {"r²SCAN+rVV10": [-19.7, -11.1, -5.6], "rev-vdW-DF2": [-14.3, -6.8, -2.1], "optB88-vdW": [-14.1, -6.7, -2.0], "spread": [5.6, 4.4, 3.6]}}, "log10_share_of_sites_taken_if_it_did_not_react": {"r²SCAN+rVV10": [0.0, 0.0, 0.0], "rev-vdW-DF2": [0.0, 0.0, 0.0], "optB88-vdW": [0.0, 0.0, 0.0], "spread": [0.0, 0.0, 0.0]}}, "reactions": [{"equation": "MoCl₅ → MoCl₄* + Cl*, where the product has changes beyond this equation (1 more Cl parted from the Mo)", "note": "No barrier was found on the path to its product, so its rate is an upper limit.", "vibrations": "from the clean face and estimated", "log10_chance_that_a_colliding_molecule_reacts_before_it_leaves": {"r²SCAN+rVV10": [0.0, 0.0, 0.0], "rev-vdW-DF2": [0.0, 0.0, 0.0], "optB88-vdW": [0.0, 0.0, 0.0], "spread": [0.0, 0.0, 0.0]}, "log10_rate_per_site_per_second_if_it_were_the_only_reaction": {"r²SCAN+rVV10": [4.1, 4.1, 4.0], "rev-vdW-DF2": [4.1, 4.1, 4.0], "optB88-vdW": [4.1, 4.1, 4.0], "spread": [0.0, 0.0, 0.0]}}, {"equation": "MoCl₅ → its products* (Mo–Cl parted)", "note": "No barrier was found on the path to its product, so its rate is an upper limit.", "vibrations": "estimated", "log10_chance_that_a_colliding_molecule_reacts_before_it_leaves": {"r²SCAN+rVV10": [0.0, 0.0, 0.0], "rev-vdW-DF2": [0.0, 0.0, 0.0], "optB88-vdW": [0.0, 0.0, 0.0], "spread": [0.0, 0.0, 0.0]}, "log10_rate_per_site_per_second_if_it_were_the_only_reaction": {"r²SCAN+rVV10": [4.1, 4.1, 4.0], "rev-vdW-DF2": [4.1, 4.1, 4.0], "optB88-vdW": [4.1, 4.1, 4.0], "spread": [0.0, 0.0, 0.0]}}]}}, "run_times": ["annealing of the layer with the learned potential PET-MAD and D3(BJ) (106 atoms): 341 s on 16 vCPUs (AMD EPYC).", "search for the precursor's poses on the layer with the learned potential PET-MAD and D3(BJ) (112 atoms): 621 s on 16 vCPUs (AMD EPYC).", "search for the precursor's reaction in the layer with the learned potential PET-MAD and D3(BJ) (112 atoms): 1,620 s on 16 vCPUs (AMD EPYC).", "r²SCAN+rVV10 relaxation of a molecule in the DFT code, with the learned potential PET-MAD choosing the steps (6 atoms): 102 s on 8 vCPUs (AMD EPYC).", "r²SCAN+rVV10 single point of a molecule in the DFT code, with a search for lower electronic states (6 atoms): 49 s on 8 vCPUs (AMD EPYC).", "r²SCAN+rVV10 relaxation, with the learned potential PET-MAD choosing the steps, 6 runs (106 to 112 atoms): 69 to 1,967 s each on 16 vCPUs (AMD EPYC, Intel Xeon).", "anneals by molecular dynamics, and relaxations with a learned potential, and not DFT (112 atoms): 171 s on one shared H100.", "r²SCAN+rVV10 single point, with a search for lower electronic states, 4 runs (106 to 112 atoms): 358 to 863 s each on 16 vCPUs (Intel Xeon).", "rev-vdW-DF2 single point, with a search for lower electronic states, 4 runs (106 to 112 atoms): 174 to 558 s each on 16 vCPUs (Intel Xeon).", "optB88-vdW single point, with a search for lower electronic states, 4 runs (106 to 112 atoms): 146 to 503 s each on 16 vCPUs (AMD EPYC, Intel Xeon).", "rev-vdW-DF2 single point of a molecule in the DFT code, with a search for lower electronic states (6 atoms): 35 s on 8 vCPUs (AMD EPYC).", "optB88-vdW single point of a molecule in the DFT code, with a search for lower electronic states (6 atoms): 52 s on 8 vCPUs (AMD EPYC)."]}